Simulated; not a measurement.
{"formula": "C4H7BF2N2O2", "space_group": "P2_1/c", "property": "effective masses", "method": {"name": "r²SCAN+rVV10 without spin–orbit coupling or phonons, as the bare bands' conductivity masses, averaged over each edge's carriers at 300 K", "program": "The DFT code and BoltzTraP2 26.3.1"}, "notes": ["A carrier's mass is the harmonic mean over directions.", "The distance to the next band is the least at one k-point, among the states within 0.1 eV of the edge.", "A density-of-states mass gives the effective density of states at 300 K, and can lie under the conductivity mass where a band isn't parabolic.", "Values are capped at 50 mₑ. A heavier mass is only rough, and the interpolation's noise can make it far too light.", "Coordinates of k are in the reciprocal axes of the conventional cell.", "The remaining notes are on the crystal's structure and ground state.", "In a crystal of molecules, the gap in r²SCAN+rVV10 was typically 35 to 45% narrower than by G₀W₀ in our tests."], "values": {"electron_mass_mₑ": 12, "electron_masses_by_direction_mₑ": {"at 8° from the normal to the bc plane": 6.6, "at 8° from c": 18, "along b": 26}, "electron_density_of_states_mass_mₑ": 8.4, "effective_density_of_conduction_states_at_300_K_per_cm3": 6.1e+20, "conduction_bottom_at": "zone-boundary point k = (0.5, 0, 0)", "distance_to_the_next_conduction_band_eV": 0.0, "hole_mass_mₑ": 20, "hole_masses_by_direction_mₑ": {"at 3° from a": 9.4, "at 3° from the normal to the ab plane": 37, "along b": "over 50"}, "hole_density_of_states_mass_mₑ": 16, "effective_density_of_valence_states_at_300_K_per_cm3": 1.6e+21, "valence_top_at": "near k = (0.4, 0, −0.69)", "distance_to_the_next_valence_band_eV": 0.0}, "structure": {"cell": {"a": 6.623, "b": 13.038, "c": 8.83, "beta": 122.33}, "sites": [["C", "4e", 0.0422, 0.1229, 0.41], ["C", "4e", 0.0852, 0.5856, 0.4008], ["C", "4e", 0.276, 0.0763, 0.4842], ["C", "4e", 0.3419, 0.6818, 0.3282], ["H", "4e", 0.0756, 0.0395, 0.157], ["H", "4e", 0.0794, 0.6461, 0.4834], ["H", "4e", 0.2402, 0.5368, 0.4831], ["H", "4e", 0.3441, 0.057, 0.4005], ["H", "4e", 0.3271, 0.7355, 0.2291], ["H", "4e", 0.3913, 0.7219, 0.4515], ["H", "4e", 0.4786, 0.6247, 0.3568], ["B", "4e", 0.1687, 0.158, 0.7153], ["O", "4e", 0.0188, 0.6542, 0.9805], ["O", "4e", 0.3377, 0.0723, 0.7631], ["N", "4e", 0.1136, 0.6311, 0.2628], ["N", "4e", 0.4115, 0.0498, 0.6502], ["F", "4e", 0.059, 0.1477, 0.8095], ["F", "4e", 0.2887, 0.2509, 0.7509]], "relaxed_in": "r²SCAN+rVV10", "starting_structure": "a measured one from the Crystallography Open Database"}, "ground_state": {"method": "r²SCAN+rVV10", "program": "dft", "energy_above_hull_meV_per_atom": 299, "magnetic_order": "none"}, "notes_on_the_results": {"notes": ["The valence band comes within 0.02 eV of its top at the zone-boundary point k = (0.5, 0, 0) too.", "Holes, whose edge lies at a point near k = (0.4, 0, −0.69): 9.41 mₑ at 3° from a, 37.1 at 3° from the normal to the ab plane and 56 along b, with a harmonic mean of 19.9. Their band comes within 0.02 eV of that edge at the zone-boundary point k = (0.5, 0, 0), where the gap counts as direct. Their density-of-states mass, with all bands and valleys, is 16.2 mₑ. At the edge's own wavevector, the next band lies 0.03 eV lower. Among the states within 0.1 eV of the edge, that vertical distance falls to zero.", "The remaining notes are on the crystal's structure and ground state.", "Its volume ends 6% smaller than in the measured structure from which it began. The calculation leaves out thermal and zero-point expansion."], "on_the_method": {"known_error": "We have no test on crystals of molecules or on bands as narrow as its electrons' and holes', whose masses depend strongly on the functional, and whose real carriers often hop as small polarons."}}, "run_times": {"this_property": ["r²SCAN+rVV10 single point with band energies, 6 runs (72 atoms, 20 k-points): from 10 s (bands at 1 k-point) to 74 s (bands at 320 k-points) on 16 vCPUs, summing to 4.0 min.", "BoltzTraP2, band interpolation and Boltzmann transport (72 atoms, 8 bands, 220 irreducible k-points): 3 s on 4 vCPUs (AMD EPYC).", "Together these used 64 vCPU-minutes."]}}